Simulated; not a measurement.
{"formula": "Fe11Co5", "space_group": "P4/mmm", "property": "relaxed structure and formation energy", "method": {"name": "r²SCAN", "program": "dft", "known_error": "On magnetic metals in our tests, it missed measured formation enthalpies by 0.08 eV per atom and volumes by 2% on average. Its competing phases and elements may have used any of our builds. Put on one zero, their energies agreed within 0.13 meV per atom in nine of ten, but about one magnetic run in fifty ended in another state."}, "notes": ["A learned potential took the relaxation's first steps, and DFT finished it. No distortion of lower symmetry was looked for, except any that an order of spins or orbitals brings, so the crystal may be unstable against one.", "The hull is built from a list of measured and predicted phases of these elements, in the same method. Most of those were relaxed by a learned potential and then loosely by DFT, which in a few left the potential's cell as it was.", "In our tests the cohesive energies of 22 transition metals missed by 0.4 eV per atom on average, and a compound carries its elements' errors in proportion.", "The states at the Fermi level are averaged over about 0.1 eV.", "A label such as Fe1 counts that element's sites, in the structure's order.", "The formation energy is relative to ferromagnetic bcc Fe and ferromagnetic fcc Co (lower in r²SCAN than its usual form).", "Our list of phases has no other structure of this formula, so none was compared.", "r²SCAN puts the magnetic metals Cr, Fe and Co too low in energy beside many of their compounds, so one that has been made can seem unstable, most of all where that element is among its competing phases. In our tests, the formation energies of CoSb, Co₂P, Zr₂Co, HfCo₂, FeGe, FeSi and Cr₃Si lay about 0.1 to 0.2 eV per atom above measured ones, but those of Pt's alloys with Cr or Fe (CrPt₃, FePt, FePt₃ and Fe₃Pt) lay about as far below.", "r²SCAN can give a metal moments that are too large, or that the real one lacks, and can choose the wrong order."], "structure": {"cell": {"a": 5.686, "c": 5.662}, "sites": [["Fe", "1a", 0, 0, 0], ["Fe", "1b", 0, 0, 0.5], ["Fe", "1c", 0.5, 0.5, 0], ["Fe", "8r", 0.2513, 0.2513, 0.2507], ["Co", "1d", 0.5, 0.5, 0.5], ["Co", "2e", 0, 0.5, 0.5], ["Co", "2f", 0, 0.5, 0]], "relaxed_in": "r²SCAN", "before_relaxation": {"source": "a calculated one from the Open Quantum Materials Database", "space_group": "P4/mmm", "cell": {"a": 5.672, "c": 5.669}, "sites": [["Fe", "1a", 0, 0, 0], ["Fe", "1b", 0, 0, 0.5], ["Fe", "1c", 0.5, 0.5, 0], ["Fe", "8r", 0.2501, 0.2501, 0.25], ["Co", "1d", 0.5, 0.5, 0.5], ["Co", "2e", 0, 0.5, 0.5], ["Co", "2f", 0, 0.5, 0]]}}, "values": {"formation_energy_eV_per_atom": -0.153, "energy_above_hull_meV_per_atom": 4, "cohesive_energy_eV_per_atom": 4.84, "band_gap_eV": 0.0, "states_at_fermi_level_per_eV_per_atom": 0.39, "unenhanced_sommerfeld_coefficient_mJ_per_K2_per_mol_of_atoms": 0.93, "density_g_per_cm3": 8.25, "volume_Å3_per_atom": 11.44, "magnetic_order": "ferromagnetic", "kind_of_order_is_decided_in_this_method": true, "net_moment_μB_per_formula_unit": 38.78, "dimensions_of_bonding": 3, "is_polar": false, "nearest_neighbours_Å": {"Fe–Co": 2.45, "Fe–Fe": 2.45}, "neighbours": {"Fe1 and Fe2": "10 Fe (8 at 2.46 to 2.47 and 2 at 2.83 Å) and 4 Co at 2.84 Å", "Fe3": "8 Fe at 2.45 Å and 6 Co (2 at 2.83 and 4 at 2.84 Å)", "Fe4": "5 Co (1 at 2.45 and 4 at 2.46 Å) and 9 Fe (3 at 2.45 to 2.47 and 6 at 2.82 to 2.86 Å)", "Co1 and Co2": "10 Fe (8 at 2.45 to 2.46 and 2 at 2.83 to 2.84 Å) and 4 Co at 2.83 to 2.84 Å", "Co3": "12 Fe (8 at 2.46 and 4 at 2.84 Å) and 2 Co at 2.83 Å"}, "lowest_mixture_of_other_formulas": [{"formula": "Fe5Co2", "space_group": "R-3m", "share_of_atoms": 0.7, "formation_energy_eV_per_atom": -0.146, "structure_is_from": "Alexandria"}, {"formula": "Fe5Co3", "space_group": "Im-3m", "share_of_atoms": 0.3, "formation_energy_eV_per_atom": -0.182, "structure_is_from": "the Materials Project"}], "energy_above_that_mixture_meV_per_atom": 4}, "notes_on_the_results": {"notes": ["The relaxed crystal is itself among the listed phases, one from OQMD."]}, "run_times": {"relaxation_and_ground_state": ["The learned potential PET-OMat, first guess at the structure, which DFT may not use (16 atoms): 14 s on 4 vCPUs (AMD EPYC).", "r²SCAN single point, 10 runs (16 atoms): from 27 s (250 k-points, light settings) to 3.8 min (250 k-points, spin-polarised, light settings) on 4 vCPUs, summing to 13 min.", "r²SCAN single point (16 atoms, 432 k-points, spin-polarised): 14 s on 16 vCPUs (AMD EPYC).", "r²SCAN relaxation, 3 runs (16 atoms, spin-polarised): from 64 s (200 k-points, 7 steps) to 88 s (200 k-points, 5 steps) on 4 vCPUs, summing to 3.8 min.", "r²SCAN single point, with its SCF unconverged, 27 runs (16 atoms, 250 k-points, spin-polarised, light settings): 3.0 to 12 min each on 4 vCPUs, summing to 2.5 h.", "r²SCAN single point, 8 runs (16 atoms, 250 k-points, spin-polarised, light settings): 23 s to 2.3 min each on one H100 GPU, summing to 7.6 min.", "r²SCAN single point, 19 runs (16 atoms, 250 k-points, spin-polarised, light settings): 97 s to 5.2 min each on 16 vCPUs, summing to 55 min.", "r²SCAN single point, 4 runs (16 atoms, spin-polarised): from 71 s to 11 min (both of those: 250 k-points, light settings) on 4 vCPUs, summing to 18 min.", "r²SCAN relaxation, 2 runs (16 atoms, 200 k-points, spin-polarised): 2.0 min (5 steps) and 7.6 min (4 steps) on 16 vCPUs (Intel Xeon).", "r²SCAN relaxation (16 atoms, 432 k-points, spin-polarised, 5 steps): 8.6 min on 4 vCPUs (AMD EPYC 9R45).", "r²SCAN relaxation, with its SCF unconverged (16 atoms, 200 k-points, spin-polarised): 3.9 min on 4 vCPUs (AMD EPYC 9R45).", "r²SCAN single point with band energies (16 atoms, 432 k-points, bands at 115 k-points, spin-polarised): 75 s on 4 vCPUs (Intel Xeon 6975P-C).", "Together these used 31 vCPU-hours and 7.6 min of an H100."]}}